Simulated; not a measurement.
{"formula": "KMgF3", "space_group": "Pm-3m", "property": "point defect", "of": {"defect": "F vacancy"}, "method": {"name": "r²SCAN supercell at one k-point, searched from several starting structures in PBEsol, corrected for its size, and set against HSE06's band edges", "program": "VASP 6.6.1, with our DFT code for the band edges and the permittivity, and pydefect 0.10.1 for the correction", "known_error": "Seven anion vacancies' levels were 0.6 eV from measured ones on average; formation energies were 0.5 eV off for Schottky and Frenkel pairs, nearly all in halides, and a like calculation of neutral oxygen vacancies was 0.8 eV off."}, "notes": ["Charges from +1 to −1 were calculated, in a supercell of 60 atoms whose images lie 9.8 Å apart. There, at one mean-value k-point, away from Γ, VASP relaxed seven defect structures with PBEsol, and then, with r²SCAN, the best at each charge that the defect held. A relaxation stops, often at its first step in the second functional, once it is predicted to gain under 4 meV more in the first or 8 meV in the second, and that gain is counted. One that runs out of steps may have up to 50 meV left. The size correction (after Kumagai and Oba) uses a static permittivity of 6.2.", "The remaining notes are on the crystal's structure and ground state.", "The gap of a halide in r²SCAN is typically 25 to 35% too narrow, by our tests."], "caution": "Some of these results are doubtful; see the notes after them.", "values": {"host_band_gap_eV": 9.61, "stable_charges": [1, 0, -1], "transition_levels": [{"charges": "+1/0", "above_valence_band_eV": 6.97, "below_conduction_band_eV": 2.64}, {"charges": "0/-1", "above_valence_band_eV": 8.59, "below_conduction_band_eV": 1.02}], "formation_energy_with_fermi_level_at_valence_band_top_eV": {"+1": -5.67, "0": 1.3, "-1": 9.89}, "formation_energy_with_fermi_level_in_mid_gap_eV": -0.86, "growth_for_these_energies": {"favours_the_defect": "most", "chemical_potentials_from_elements_at_0_K_eV": {"F": -5.96}, "in_equilibrium_with": ["elemental K", "elemental Mg"]}, "opposite_growth": {"chemical_potentials_from_elements_at_0_K_eV": {"F": -1.09}, "in_equilibrium_with": ["F₂ gas at 1000 K and 1 bar"], "adds_to_formation_energy_eV": 4.87}, "unpaired_electrons": {"+1": 0, "0": 1, "-1": 0}, "capture_of_a_carrier": {"charge_before": 0, "captures": "hole", "zero_phonon_line_eV": 6.97, "relaxation_energy_eV": 1.8, "mean_phonon_energy_meV": 48, "huang_rhys_factor": 37.4, "classical_barrier_to_nonradiative_capture_eV": 3.73, "emission_peak_if_radiative_eV": 5.17, "emission_width_at_300_K_eV": 0.81}}, "structure": {"cell": {"a": 3.981}, "sites": [["K", "1a", 0, 0, 0], ["Mg", "1b", 0.5, 0.5, 0.5], ["F", "3c", 0, 0.5, 0.5]], "relaxed_in": "r²SCAN", "starting_structure": "a measured one from the Crystallography Open Database"}, "ground_state": {"method": "r²SCAN", "program": "our DFT code", "energy_above_hull_meV_per_atom": 0, "magnetic_order": "none"}, "notes_on_the_results": {"notes": ["Aligned by the mean electrostatic potential, HSE06's valence-band top lies 1.09 eV below r²SCAN's, and its conduction-band bottom 0.22 eV above r²SCAN's, whose gap is 8.30 eV with the supercell's settings. Unless it is said below, a deep level stays put while those edges move, so its depth changes by that edge's shift.", "At a charge of +1, its 2 nearest Mg (at first 1.99 Å away) move about 0.2 Å outwards. At a charge of 0, with one unpaired electron and 69% of the atoms' spin on four K and two Mg, its 2 nearest Mg (at first 1.99 Å away) move by under 0.05 Å on average. At a charge of −1, its 2 nearest Mg (at first 1.99 Å away) move about 0.25 Å inwards.", "At a charge of 0 the defect can capture a hole from the valence-band top, which frees 6.97 eV. The atoms then move, by 2.6 amu^½ Å in mass-weighted distance, and give 1.80 eV to phonons, so the emission peaks at 5.17 eV. Of that relaxation, 0.72 eV is the correction for the cell's size, mostly for the ions' polarisation beyond it. The motion and its forces are only those within the cell. By the forces that set off that motion, the phonons' mean energy is 48 meV, and so the Huang–Rhys factor is 37. That makes the band 0.69 eV wide at half its height in the cold, and 0.81 eV at 300 K. The two states' parabolas cross 3.7 eV up, which is the classical barrier to capture without light. Any error in HSE06's gap passes into these energies. Stiff modes rule the phonons' mean energy, so the Huang–Rhys factor is a lower bound. The hole is taken from its band's edge, though by this method it first traps itself in this crystal, by 1.33 eV, which would lower the zero-phonon line by as much. In our tests in GaN, this method's emission peaks were 0.15 to 0.9 eV too low.", "F₂ is taken as no richer than at 1000 K and 1 bar, and all else is at 0 K. With the Fermi level less than 5.67 eV above the valence-band top its energy is below zero, so it would form until it had pushed the Fermi level back.", "HSE06 often makes so wide a gap too narrow, by a few tenths of an eV or, in the widest, by over 2 eV, so levels may lie further from one edge or both than is given, and one just inside the true gap may be missed. The edges' error also passes into the formation energies of charged states, and of those with a shallow or localised carrier."]}, "run_times": {"this_property": ["Our DFT code, r²SCAN single point (5 atoms, 128 k-points): 5 s on 4 vCPUs (AMD EPYC).", "Our DFT code, HSE06 single point with band energies (5 atoms, 5×5×5 k-mesh, bands at 1 k-point): 14 s on 16 vCPUs (AMD EPYC).", "Our DFT code, r²SCAN single point with band energies (5 atoms, 250 k-points, bands at 4 k-points): 5 s on 4 vCPUs (AMD EPYC).", "Our DFT code, r²SCAN DFPT Γ-point phonons, permittivity and Born charges with their ground state (5 atoms, 128 k-points, further k-points of its own for the field's response): 13 s on 4 vCPUs (AMD EPYC).", "pydefect, finite-size charge corrections, 8 runs: 2 to 4 s each on 4 vCPUs (Intel Xeon), summing to 22 s.", "Its runs, timed or not, include those on the perfect crystal, and any on an element, but not those behind its hull of competing phases."]}}